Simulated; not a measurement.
{"material": "A monolayer of AlInTe₃ (Te–Al–Te–In–Te from the bottom), of α-In₂Se₃'s type", "series": ["Monolayers of α-In₂Se₃'s type, with X–Al–X–In–X from the bottom: the element X changes", "Monolayers of α-In₂Se₃'s type, with Te–X–Te–In–Te from the bottom: the element X changes", "Monolayers of α-In₂Se₃'s type, with Te–Al–Te–X–Te from the bottom: the element X changes", "Monolayers of α-In₂Se₃'s type, with Te–Al–X–In–Te from the bottom: the element X changes"], "method": "Plane-wave PAW DFT in VASP, with static nuclei and a dipole correction, for a free-standing layer. It's relaxed in r²SCAN+rVV10 at 500 eV and 9×9 k-points, and everything is relaxed again in each of r²SCAN, PBEsol and LDA. In r²SCAN+rVV10, PBEsol and LDA, in which some of its forms have small gaps, the energies of its path and forms are instead from single points on those structures, with 18×18 k-points. The search's forms have no such points. The polar form's lattice is relaxed. HSE06 gives single points on the r²SCAN+rVV10 structures, at 350 eV and 6×6 k-points. Levels are generalised Kohn–Sham ones, on the mesh and the lines of symmetry, or for HSE06 on its mesh and at the main method's edges and valleys. Spin–orbit coupling is left out unless it's named, and starts with spin were tried in r²SCAN+rVV10. The layer's type of structure is assumed, and it may never have been made in that form. The polar form is tested by shaking it and relaxing it again without symmetry, in one cell. A reversal is the same in every cell, on the polar form's lattice. Its path is a climbing-image elastic band without symmetry, by way of the lowest of several forms that lie midway between the polarities. Any other of those that lies under that band's top gets a band too, and the lowest top, to within 1%, is the barrier. It's tested for a lower way beside it, by its curvatures or, if it's a midway form, by a shake. HSE06's barrier is the summit of a curve through its energies and slopes at every point of r²SCAN+rVV10's path, and not its own saddle's. Real layers switch by nuclei and moving walls, so the barrier gives no coercive field or Curie temperature. The FFT grids are set by hand, so that compared runs share them, and VASP warns wherever one is under its accurate size.", "definitions": "The cell is hexagonal, with 5 atoms. In the polar form the planes are stacked as AbBcA from the bottom, so that the lower metal is fourfold and the upper one sixfold, and reversal swaps those. The polar shift is the middle anion's height over the metals' mean. A metal counts as sixfold if its second distance to that anion is under 1.38 times its first, unless both metals' are over 1.3 times and they have slid over 0.3 of the lattice constant from the stacking AbCaB. The potential's step is the electrostatic potential in the vacuum above less that below, and so is positive where the dipole points up. An electron's vacuum level is that much higher below than above. The polarisation is the dipole per area, which is ε₀ times the step. The barrier is the top of the path over the polar form, with that form's lattice held.", "known_errors": ["Against measurements, r²SCAN+rVV10's mean absolute error, as a share of their mean, is 0.4% for lattice constants (16 values; 8% in changes between like cases, with 15 of 16 the right way; mark met); 21% for polar displacements in the types of NbOI₂ and CuInP₂S₆ (8 values, mostly too low; 33% in changes between like cases, with 5 of 5 the right way; mark missed); 5% for the metals' pairing in NbOI₂'s type (3 values, mostly too high; 16% in changes between like cases, with 3 of 3 the right way; mark met); and it's right on whether one cell is polar, antipolar or centred for 17 of 17 compounds (mark met). The marks are our own, and were set beforehand. Nearly all those measurements are of bulk crystals, and some at room temperature. They don't include the lattices of SnS, SnSe, GeS or GeSe, on which the methods differ far more.", "Polarisations and barriers weren't checked against measurements. In an early sample of these monolayers, r²SCAN+rVV10's barriers differ from the RPA's by 4.6% (4 cases, mostly above, and 8% at worst). A barrier depends steeply on the lattice. Repeats with other shakes and four times the search found no lower form, and moved the relaxed barriers by up to 0.2 meV a cell in SnS, GeSe and In₂Se₃, and 2.5 meV (0.9%) in CuInP₂S₆.", "In an early sample, Quantum ESPRESSO differs from VASP by 0.1% (2 cases, mostly below, and 0.8% at worst) in the polarisation, and 3.0% (2 cases, and 47% at worst) in the barrier. Each such percentage is the sum of the differences' sizes over the sum of the values'. A later case can differ by more than the sample's worst.", "Band edges and gaps weren't checked against measurements. These methods' gaps, HSE06's included, are usually under a free layer's quasiparticle gap."], "doubts": ["Some of these results are doubtful; see the notes after them."], "verdict": {"r²SCAN+rVV10": "The polar form is a local minimum.", "r²SCAN": "The polar form is a local minimum.", "PBEsol": "The polar form is a local minimum.", "LDA": "The polar form is a local minimum.", "methods_agree_on_whether_it_has_a_stable_polar_form": "yes", "lower_forms": "Another form, listed below or met on the path of reversal, lies under it by at least 1 meV a cell in r²SCAN+rVV10, 2 meV a cell in r²SCAN, 88 meV a cell in PBEsol and 80 meV a cell in LDA."}, "form_relaxed_from_a_polar_start": {"r²SCAN+rVV10": {"lattice_A": [4.229], "thickness_A": 7.06, "polar_shift_A": 0.339}, "r²SCAN": {"lattice_A": [4.251], "thickness_A": 7.05, "polar_shift_A": 0.338}, "PBEsol": {"lattice_A": [4.209], "thickness_A": 7.06, "polar_shift_A": 0.357}, "LDA": {"lattice_A": [4.174], "thickness_A": 7.02, "polar_shift_A": 0.358}, "r²SCAN+rVV10_bonds_A": ["Al: 1 Te at 2.53, 3 Te at 2.71", "In: 3 Te at 2.86, 3 Te at 3.07"], "polarisation_pC_per_m": {"r²SCAN+rVV10": -9.9, "r²SCAN": -9.68, "PBEsol": -8.92, "LDA": -9.07, "HSE06": -9.92}, "potential's_step_V": {"r²SCAN+rVV10": -1.118, "r²SCAN": -1.094, "PBEsol": -1.007, "LDA": -1.025, "HSE06": -1.12}, "gap_eV": {"r²SCAN+rVV10": 0.887, "r²SCAN": 0.93, "PBEsol": 0.585, "PBEsol with spin–orbit coupling": 0.388, "LDA": 0.527, "HSE06": 1.198}, "valence_and_conduction_edges_against_the_vacuum_above_eV": {"r²SCAN+rVV10": [-5.657, -4.771], "r²SCAN": [-5.672, -4.741], "PBEsol": [-5.342, -4.757], "PBEsol with spin–orbit coupling": [-5.122, -4.734], "LDA": [-5.481, -4.955], "HSE06": [-5.822, -4.624]}, "their_places": {"r²SCAN+rVV10": ["0.23 of the way from Γ to M", "M"], "PBEsol with spin–orbit coupling": ["Γ", "0.95 of the way from Γ to M"], "HSE06": ["0.23 of the way from Γ to M", "M"]}}, "reversed_form_on_the_same_lattice": {"energy_meV_per_cell": {"r²SCAN+rVV10": 71.0, "r²SCAN": 74.6, "PBEsol": -72.7, "LDA": -65.6}, "potential's_step_V": {"r²SCAN+rVV10": 1.179, "r²SCAN": 1.172, "PBEsol": 1.078, "LDA": 1.101, "HSE06": 1.222}, "r²SCAN+rVV10_bonds_A": ["Al: 3 Te at 2.78, 3 Te at 2.94", "In: 1 Te at 2.73, 3 Te at 2.82"], "gap_eV": {"r²SCAN+rVV10": 1.304, "r²SCAN": 1.336, "PBEsol": 0.969, "PBEsol with spin–orbit coupling": 0.887, "LDA": 0.93, "HSE06": 1.619}, "valence_and_conduction_edges_against_the_vacuum_above_eV": {"r²SCAN+rVV10": [-4.894, -3.589], "r²SCAN": [-4.91, -3.574], "PBEsol": [-4.695, -3.726], "PBEsol with spin–orbit coupling": [-4.643, -3.756], "LDA": [-4.827, -3.897], "HSE06": [-5.043, -3.424]}, "their_places": {"r²SCAN+rVV10": ["0.36 of the way from Γ to M", "0.95 of the way from Γ to M"], "PBEsol with spin–orbit coupling": ["0.32 of the way from Γ to M", "0.95 of the way from Γ to M"], "HSE06": ["0.36 of the way from Γ to M", "0.95 of the way from Γ to M"]}}, "other_forms'_energies_on_that_lattice_meV_per_cell": {"with sixfold metals and the middle anion centred (AbCaB)": {"r²SCAN+rVV10": 329.4, "r²SCAN": 397.59, "PBEsol": 136.83, "LDA": 121.64, "HSE06": 380.31}, "polar, but stacked as AbBaC": {"r²SCAN+rVV10": -0.99, "r²SCAN": -1.68, "PBEsol": 2.37, "LDA": 3.07}, "with sixfold metals and the middle anion off-centre": {"PBEsol": 7.12, "LDA": -0.19}}, "other_forms'_energies_on_their_own_lattices_meV_per_cell": {"with sixfold metals and the middle anion centred (AbCaB)": {"r²SCAN+rVV10": 248.62, "r²SCAN": 308.88, "PBEsol": 28.9, "LDA": 13.35}, "with sixfold metals and the middle anion off-centre": {"r²SCAN+rVV10": 100.87, "PBEsol": -35.37, "LDA": -40.51}, "polar, but stacked as AbBaC": {"r²SCAN+rVV10": -1.1, "r²SCAN": -1.79, "PBEsol": 2.18, "LDA": 2.85}, "with the polarity reversed": {"r²SCAN+rVV10": 55.26, "r²SCAN": 59.58, "PBEsol": -87.88, "LDA": -80.23}}, "reversal_with_the_lattice_held": {"barrier_meV_per_cell": {"r²SCAN+rVV10": 166.2, "r²SCAN": 166.33, "PBEsol": 36.07, "LDA": 36.56, "HSE06": 103.13}, "barrier_back_from_the_reversed_form_meV_per_cell": {"r²SCAN+rVV10": 95.23, "r²SCAN": 91.72, "PBEsol": 108.76, "LDA": 102.16}, "methods_agree_that_the_top_is_above_the_polar_form": "yes", "route": {"r²SCAN+rVV10": "Relaxed along its whole length. On part of it both metals are fourfold.", "r²SCAN": "Relaxed along its whole length. On part of it both metals are fourfold.", "PBEsol": "Relaxed along its whole length. On part of it both metals are sixfold.", "LDA": "Relaxed along its whole length. On part of it both metals are sixfold."}, "r²SCAN+rVV10_path": {"distance_over_all_atoms_A": [0.0, 0.36, 0.82, 1.31, 1.71, 2.19, 2.62, 2.99, 3.5, 3.89, 4.42, 4.65, 4.9, 5.06], "energy_meV_per_cell": [0.0, 5.3, 24.1, 55.5, 87.1, 122.3, 146.2, 155.3, 157.1, 158.4, 166.2, 146.2, 90.4, 71.0], "HSE06_energy_meV_per_cell": [0.0, 4.0, 17.5, 38.8, 58.1, 77.4, 89.7, 95.6, 97.6, 99.4, 102.1, 76.9, 21.1, 1.3], "polar_shift_A": [0.34, 0.33, 0.28, 0.2, 0.11, -0.02, -0.13, -0.23, -0.33, -0.39, -0.45, -0.49, -0.53, -0.55], "potential's_step_V": [-1.12, -1.1, -0.97, -0.8, -0.61, -0.35, -0.12, 0.08, 0.28, 0.42, 0.65, 0.9, 1.11, 1.18], "bonds_at_the_top_A": ["Al: 1 Te at 2.72, 2 Te at 2.79, 1 Te at 2.80, 1 Te at 2.81, 1 Te at 3.67", "In: 1 Te at 2.74, 2 Te at 2.81, 1 Te at 2.85"], "largest_force_left_at_the_top_eV_per_A": 0.012}}, "other_forms_in_larger_cells": {"search": "The learned potential PET-MAD relaxed 96 shaken starts in cells of 1×1, 2×1, 1×2, 3×1 and 2×2, on the polar form's lattice. r²SCAN+rVV10 then roughly relaxed its lowest other forms, which can lead back to one that is listed above.", "r²SCAN+rVV10": [{"cell": "1×1", "energy_over_the_polar_form_meV_per_cell": 0.0, "space_group_within_0.1_A": "Cm", "size_of_its_step_V": 1.12, "thickness_A": 7.06}, {"cell": "1×2", "energy_over_the_polar_form_meV_per_cell": 0.0, "space_group_within_0.1_A": "P3m1", "size_of_its_step_V": 1.12, "thickness_A": 7.06}]}, "r²SCAN+rVV10_structure_relaxed_from_a_polar_start": {"cell_A": [[3.662, -2.1143, 0.0], [3.662, 2.1143, 0.0], [0.0, 0.0, 22.0]], "fractional_positions": {"Te": "0.0000 0.0000 0.3395; 0.3333 0.3333 0.5081; 0.0000 0.0000 0.6605", "Al": "0.3333 0.3333 0.3931", "In": "0.6667 0.6667 0.5924"}}, "notes_on_the_results": {"doubts": ["In PBEsol and LDA the gap closes with no polar shift or at the top, so those energies depend more on the k-mesh."]}, "run_times": ["r²SCAN+rVV10 relaxation in VASP, 9 runs (5 atoms): 126 to 665 s each on 8 vCPUs (AMD EPYC, Intel Xeon).", "r²SCAN+rVV10 single point and bands in VASP, 2 runs (5 atoms): 106 to 120 s each on 16 vCPUs (AMD EPYC).", "r²SCAN+rVV10 relaxation in VASP, 13 runs (5 to 10 atoms): 285 to 1,862 s each on 16 vCPUs (AMD EPYC, Intel Xeon).", "r²SCAN+rVV10 elastic band in VASP, 3 runs (5 atoms): 1,839 to 2,002 s each on 32 vCPUs (AMD EPYC).", "r²SCAN+rVV10 single points in VASP, 9 runs (5 to 10 atoms): 81 to 269 s each on 16 vCPUs (AMD EPYC, Intel Xeon).", "r²SCAN+rVV10 single points in VASP, 20 runs (5 atoms): 71 to 228 s each on 32 vCPUs (AMD EPYC, Intel Xeon).", "r²SCAN relaxation in VASP, 8 runs (5 atoms): 153 to 465 s each on 8 vCPUs (AMD EPYC, Intel Xeon).", "r²SCAN single point and bands in VASP, 2 runs (5 atoms): 76 to 164 s each on 16 vCPUs (AMD EPYC, Intel Xeon).", "r²SCAN relaxation in VASP, 12 runs (5 atoms): 417 to 1,971 s each on 16 vCPUs (AMD EPYC, Intel Xeon).", "r²SCAN elastic band in VASP, 3 runs (5 atoms): 1,227 to 1,898 s each on 32 vCPUs (AMD EPYC, Intel Xeon).", "PBEsol relaxation in VASP, 19 runs (5 atoms): 50 to 1,907 s each on 8 vCPUs (AMD EPYC, Intel Xeon).", "PBEsol single point and bands in VASP, 2 runs (5 atoms): 83 to 94 s each on 8 vCPUs (Intel Xeon).", "PBEsol single point and bands with spin–orbit coupling in VASP, 2 runs (5 atoms): 193 to 239 s each on 16 vCPUs (AMD EPYC).", "PBEsol elastic band in VASP (5 atoms): 1,034 s on 32 vCPUs (AMD EPYC).", "PBEsol single points in VASP, 8 runs (5 atoms): 36 to 147 s each on 8 vCPUs (AMD EPYC, Intel Xeon).", "PBEsol single points in VASP, 20 runs (5 atoms): 70 to 376 s each on 16 vCPUs (AMD EPYC, Intel Xeon).", "LDA relaxation in VASP, 18 runs (5 atoms): 39 to 1,483 s each on 8 vCPUs (AMD EPYC, Intel Xeon).", "LDA single point and bands in VASP, 2 runs (5 atoms): 71 to 78 s each on 8 vCPUs (AMD EPYC).", "LDA elastic band in VASP (5 atoms): 1,573 s on 32 vCPUs (Intel Xeon).", "LDA single points in VASP, 8 runs (5 atoms): 32 to 145 s each on 8 vCPUs (AMD EPYC, Intel Xeon).", "LDA single points in VASP, 20 runs (5 atoms): 66 to 889 s each on 16 vCPUs (AMD EPYC, Intel Xeon).", "HSE06 single point in VASP, 17 runs (5 atoms): 205 to 495 s each on 32 vCPUs (AMD EPYC, Intel Xeon).", "r²SCAN+rVV10 single points with spin in VASP (5 atoms): 425 s on 16 vCPUs (AMD EPYC).", "r²SCAN+rVV10 single points with spin in VASP (5 atoms): 397 s on 8 vCPUs (AMD EPYC).", "a search for other forms with the learned potential PET-MAD (20 atoms): 212 s on 16 vCPUs (AMD EPYC).", "r²SCAN+rVV10 single points in VASP (5 atoms): 138 s on 8 vCPUs (AMD EPYC)."]}